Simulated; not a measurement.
{"formula": "Ru3IrO8", "space_group": "Immm", "property": "dilute substitutional solute", "of": {"solute": "Co"}, "method": {"name": "r²SCAN supercell, relaxed in a fixed cell and corrected for its strain", "program": "dft", "known_error": "In pure non-magnetic metals, plain r²SCAN missed 22 measured heats of solution by 0.13 eV on average and up to 0.5, 32 changes of volume by 0.6 Å³ and up to 3.8, with transition metals' the worst, and 18 bindings with a vacancy by 0.07 eV and up to 0.2, and all three heats at saturation were 0.3 to 0.7 eV too high; no compound was checked; no magnet was checked in this functional."}, "notes": ["No site between the atoms was calculated. Each relaxation kept its starting symmetry, so a lower form with less would have been missed. Zero-point motion and the entropy of vibrations are left out.", "An element's sites are numbered in the order in which the structure lists them.", "The values leave out spin–orbit coupling.", "The remaining notes are on the crystal's structure and ground state.", "Without a U, r²SCAN can turn an insulating oxide or halide with moments into a metal.", "The magnetic orders were compared without spin–orbit coupling, which is strong on Ru, and can change which is lowest.", "r²SCAN can give a metal moments that are too large, or that the real one lacks, and can choose the wrong order."], "structure": {"cell": {"a": 6.259, "b": 6.347, "c": 6.341}, "sites": [["Ru", "2a", 0, 0, 0], ["Ru", "4f", 0.2507, 0.5, 0], ["Ir", "2b", 0, 0.5, 0.5], ["O", "4i", 0, 0, 0.3058], ["O", "4j", 0.5, 0, 0.3061], ["O", "8n", 0.2496, 0.1941, 0]], "relaxed_in": "r²SCAN", "starting_structure": "an ordered model of a disordered alloy, made by putting other elements into a structure from the Materials Project or the Crystallography Open Database and relaxing it with the learned potential PET-OMat"}, "values": {"replaces": "Ru", "site": ["Ru", "4f", 0.2507, 0.5, 0], "heat_of_solution_from_its_element_eV": -1.28, "chemical_potential_of_the_replaced_atom_for_that_heat_from_its_element_eV": -1.38, "heat_of_solution_at_saturation_eV": 0.44, "change_of_volume_Å3_per_solute_atom": -5.7}, "ground_state": {"method": "r²SCAN", "program": "dft", "energy_above_hull_meV_per_atom": 0, "magnetic_order": "ferrimagnetic"}, "notes_on_the_results": {"notes": ["One atom of Co took the place of one of Ru or Ir or O in a ferrimagnetic supercell of 96 atoms that repeats every 10.9 Å, and the atoms were relaxed in the fixed cell. Each of six unlike sites was calculated.", "Its heat of solution on Ru2 is −1.28 eV, counted from ferromagnetic fcc Co (space group Fm-3m, lower in r²SCAN than its usual form), so dissolving it gives off heat. That is for the growth of the host that favours the solute most, with a chemical potential, counted from the element at 0 K, of −1.38 eV for Ru, in equilibrium with O₂ gas at 1000 K and 1 bar and solid Ru₂IrO₆ from our own calculations. It would be −1.24 eV on Ir, −1.18 eV on Ru1, 5.10 eV on O3, 5.16 eV on O2 and 5.25 eV on O1, in the growth that favours each. So those differences aren't site preferences. In a growth in which the host is poorest in Ru, the Co prefers the site of Ru2 to that of Ir by 0.04 eV. In a growth in which the host is poorest in Ir, the Co prefers the site of Ru2 to that of Ir by 0.04 eV. In a growth in which the host is poorest in O, the Co prefers the site of Ru2 to that of Ir by 0.04 eV. At saturation the heat on Ru2 is 0.44 eV, with chemical potentials, counted from the elements at 0 K, of −1.72 eV for Co and −1.38 eV for Ru, in equilibrium with O₂ gas at 1000 K and 1 bar, solid Ru₂IrO₆ from our own calculations and solid Co₃O₄ from the Materials Project. That heat depends on how stable solid Ru₂IrO₆ really is, for which only a predicted structure was used. The higher that is, the less dissolves. r²SCAN puts the magnetic metal Co too low in energy beside many of its compounds, so a heat that is counted from it may be some tenths of an eV too high, above all where the solute loses its moment.", "Relaxing moves the nearest atoms: 6 O by 0.05 Å inwards on average. By the cell's stress and the host's bulk modulus, each atom of Co would shrink the crystal by 5.7 Å³, or 54% of a mean atom's volume. For the fixed cell's strain, 0.02 eV has been taken off its energy there. The Co has next to no moment. It changes the crystal's net moment by −0.89 μB."]}, "run_times": {"this_property": ["Choice of a supercell: 4 s on 16 vCPUs (AMD EPYC).", "r²SCAN single point (12 atoms, 1,536 k-points, spin-polarised): 89 s on 4 vCPUs (Intel Xeon 6975P-C).", "r²SCAN single point, 16 runs (spin-polarised): from 26 s (12 atoms, 1,536 k-points) to 8.4 min (96 atoms, 192 k-points) on 16 vCPUs (AMD EPYC), summing to 50 min.", "r²SCAN single point, 4 runs (96 atoms, 192 k-points, spin-polarised): 6.5 to 10 min each on 32 vCPUs (AMD EPYC), summing to 33 min.", "r²SCAN relaxation in a fixed cell, 15 runs (96 atoms, 3×3×3 k-mesh, spin-polarised): from 1.9 min (4 steps) to 6.6 min (7 steps) on 16 vCPUs (AMD EPYC), summing to 64 min.", "Together these used 48 vCPU-hours.", "Its runs, timed or not, include those on the perfect crystal, but not any shared ones behind its elements' energies and its competing phases."]}}